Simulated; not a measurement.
{"material": "amorphous La₅₀Bi₃₉Hf₁₁ oxide", "nominal_atomic_percent": {"Bi": 15.26, "Hf": 4.31, "La": 19.57, "O": 60.86}, "how_its_cells_were_made": "The learned potential PET-MAD-S 1.6 cooled 6 melts of about 98 atoms (starting temperature 4100 to 4400 K) at 89 to 280 K/ps, with its pressure corrected to DFT's, to 45% of their starting temperature, and then to 300 K in a few ps. VASP, in r²SCAN+rVV10 without spin, then relaxed each glass's atoms and volume at 0 K. Springs kept the hot anions from pairing. So fast a quench leaves more disorder than a real glass has, and the composition may really crystallise or unmix.", "cell": "Number 6 of 6. One cell's values scatter about the glass's.", "atoms_in_the_cell": {"Bi": 15, "Hf": 4, "La": 19, "O": 59}, "structure": {"method": "A learned potential's quench, last relaxed in r²SCAN+rVV10 by our DFT code.", "cubic_cell_side_angstrom": 11.792, "positions_angstrom": {"Bi": [[0.21, 6.21, 8.0], [3.41, 3.04, 8.85], [8.9, 5.46, 8.63], [7.98, 10.48, 10.39], [2.16, 0.71, 0.21], [9.42, 9.64, 3.15], [11.59, 6.44, 2.09], [8.52, 7.27, 0.37], [3.11, 6.68, 1.16], [3.3, 0.22, 4.96], [10.36, 0.71, 1.33], [6.92, 5.34, 3.33], [10.04, 1.19, 9.09], [1.84, 8.34, 5.67], [2.96, 7.6, 9.4]], "Hf": [[7.15, 0.68, 2.59], [5.97, 1.27, 10.94], [1.49, 2.47, 3.15], [11.32, 9.39, 11.1]], "La": [[5.28, 2.78, 5.22], [7.58, 11.09, 5.83], [0.76, 3.28, 6.53], [9.4, 2.9, 4.27], [0.58, 3.77, 11.18], [5.02, 9.79, 0.29], [1.56, 11.09, 8.64], [4.42, 3.39, 1.48], [1.62, 9.82, 2.21], [7.27, 2.46, 7.88], [3.0, 5.41, 4.63], [11.16, 11.79, 5.21], [5.15, 8.86, 4.02], [8.68, 3.63, 0.06], [5.12, 10.82, 7.99], [5.8, 5.86, 10.62], [9.67, 6.8, 5.27], [10.0, 9.24, 7.95], [6.0, 6.84, 6.74]], "O": [[2.84, 10.54, 0.15], [1.87, 3.24, 1.28], [3.98, 7.72, 11.24], [9.05, 5.1, 3.67], [1.79, 6.15, 6.66], [1.01, 4.21, 8.87], [1.44, 1.22, 4.94], [10.79, 5.06, 6.69], [11.32, 10.43, 3.23], [2.19, 0.56, 2.34], [8.79, 0.36, 3.95], [3.0, 11.36, 6.9], [10.76, 2.14, 11.61], [4.78, 6.87, 8.73], [10.76, 2.1, 5.95], [6.39, 10.84, 3.55], [8.02, 0.97, 10.16], [6.72, 8.11, 11.54], [1.45, 7.5, 3.78], [6.88, 4.95, 8.36], [7.03, 7.23, 4.24], [0.14, 10.99, 0.41], [7.58, 3.13, 5.67], [7.27, 5.58, 1.24], [3.39, 9.52, 8.92], [0.19, 8.14, 0.81], [10.12, 7.63, 3.02], [9.12, 3.29, 9.33], [2.04, 1.53, 9.32], [9.64, 8.43, 10.52], [8.83, 0.7, 7.44], [7.7, 10.06, 8.37], [3.85, 8.59, 2.01], [5.23, 1.74, 9.08], [8.57, 2.12, 1.89], [2.8, 10.1, 4.29], [8.41, 7.18, 7.19], [5.13, 5.05, 5.52], [6.37, 3.19, 11.47], [4.21, 1.43, 0.11], [10.2, 10.9, 9.96], [10.82, 5.17, 0.41], [11.32, 1.79, 2.83], [3.85, 5.05, 11.64], [5.88, 9.45, 6.2], [11.53, 10.92, 7.28], [3.4, 3.12, 3.65], [5.72, 11.06, 10.24], [5.93, 2.1, 3.03], [3.24, 2.93, 6.78], [9.4, 9.51, 5.24], [0.88, 4.02, 4.28], [4.34, 5.75, 2.58], [0.55, 9.06, 9.52], [3.84, 7.55, 5.46], [11.34, 7.85, 6.62], [5.94, 0.81, 6.49], [8.25, 5.81, 10.67], [6.66, 0.06, 0.78]]}}, "density": {"method": "The volume that VASP's r²SCAN+rVV10 gave after the learned potential's quench.", "known_error": "It was 4% from the measured density (root mean square) in 45 oxide glasses and dense films.", "g_per_cm3": 7.53}, "thermal_conductivity": {"method": "Calculated by the harmonic theory of Allen and Feldman, in r²SCAN+rVV10 without spin, by our plane-wave PAW DFT code. That relaxed the cell's atoms again at its volume, to 0.003 eV/Å, and found its force constants by perturbation theory, at 500 eV and Γ. They were interpolated to 4×4×4 wavevectors, with the long-ranged forces of the Born charges. A mode's diffusivity sums its couplings to the others by the heat flux, and we gave that sum's delta function a Gaussian's standard deviation of 0.79 meV, which is four spacings of the lower half of the modes. The modes have Bose–Einstein statistics, and the structure is frozen at every temperature. Anharmonicity, the long free paths of sound waves, any electrons' heat and a film's interfaces are left out.", "known_error": "It usually reads low, and it failed its check on films. For about 55 bulk oxide glasses at room temperature, it gave a median 0.8 of the measured value, and 0.65 to 1.1 for eight in ten. About a quarter of those were measured as diffusivities, which we multiplied by our own heat capacities. For 19 oxide and nitride films the median was 0.8 too, but that range was 0.5 to 1.6, and it predicted the changes between one laboratory's films no better than assuming none. In–Zn and In–Ga–Zn oxides read 0.45 to 0.75, and no oxide of Hf or Zr could be checked. Other temperatures are nearly unchecked, and the cold values can be much lower still, as Si₃N₄'s was at 100 K.", "at_300_k_w_per_m_k": 0.648, "along_x_y_and_z_at_300_k_w_per_m_k": [0.627, 0.657, 0.661], "by_temperature_w_per_m_k": {"100 K": 0.378, "150 K": 0.491, "200 K": 0.566, "250 K": 0.615, "300 K": 0.648, "400 K": 0.687, "500 K": 0.707, "600 K": 0.719}}, "dielectric_response": {"method": "Perturbation theory in r²SCAN+rVV10 by our DFT code, on a shifted 2×2×2 mesh, with the ions' part from the harmonic modes at Γ. One soft mode can dominate that part in a cell.", "known_error": "These weren't themselves checked against measurements. In 356 oxide cells both constants were a median 2% above those of a method in VASP, whose static constant erred by about 25% against measured oxides. That one was 1.6 to 1.8 times too high for five of nine films with much La or Zr, and only 0.4 to 0.6 of the four highest measured constants, those of Nb₂O₅, SrTa₂O₆, LaLuO₃ and a bismuth borate.", "electronic_dielectric_constant": 4.79, "static_dielectric_constant": 25.4, "mean_born_charges_e": {"Bi": 3.7, "Hf": 4.88, "La": 4.25, "O": -2.64}}, "notes_on_the_results": {"remarks": ["1 of the 6 melts showed Bragg peaks at first, and ended amorphous only when cooled again, faster."]}, "run_times": ["r²SCAN+rVV10 relaxation, perturbation theory with a field and Allen–Feldman sums in our DFT code (97 atoms): 852 s on 16 vCPUs (AMD EPYC)."]}